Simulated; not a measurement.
{"formula": "Ce4NbO10", "space_group": "R-3m", "property": "magnetic ground state among collinear orders", "method": {"name": "r²SCAN+U (U = 1 eV on Ce)", "program": "dft", "known_error": "On oxides and halides of Ce and uranium we have tested it on only two measured magnets, which are too few to give its error."}, "notes": ["The moments are spins alone, and a site's is that within a sphere whose radius is about 0.4 of its atom's shortest bond.", "A label such as Ce2 counts that element's sites, in the structure's order.", "The polarisation is averaged over about 0.1 eV."], "caution": "Some of these results are doubtful; see the notes after them.", "structure": {"cell": {"a": 3.812, "c": 46.166}, "sites": [["Ce", "6c", 0, 0, 0.201], ["Ce", "6c", 0, 0, 0.397], ["Nb", "3a", 0, 0, 0], ["O", "6c", 0, 0, 0.0424], ["O", "6c", 0, 0, 0.1496], ["O", "6c", 0, 0, 0.2534], ["O", "6c", 0, 0, 0.3423], ["O", "6c", 0, 0, 0.4485]], "relaxed_in": "r²SCAN+U (U = 1 eV on Ce)", "starting_structure": "a calculated one from the Alexandria database"}, "values": {"magnetic_order": "ferromagnetic", "kind_of_order_is_decided_in_this_method": false, "net_moment_μB_per_formula_unit": 1.0, "magnetisation_T": 0.06, "site_moments_μB": {"Ce2": 0.48}, "spin_polarisation_at_fermi_level_percent": 97, "whole_band_gap_of_the_insulating_spin_eV": 1.98, "list_of_orders": [{"order": "parallel spins", "energy_meV_per_magnetic_atom": 0}, {"order": "spins opposed in none of the Ce2–Ce2 pairs at 3.81 Å, none at 6.27 Å, none at 6.60 Å and all at 9.51 Å", "energy_meV_per_magnetic_atom": 0.0}, {"order": "spins opposed in none of the Ce2–Ce2 pairs at 3.81 Å, all at 6.27 Å, none at 6.60 Å and all at 9.51 Å", "energy_meV_per_magnetic_atom": 0.7}, {"order": "spins opposed in 2/3 of the Ce2–Ce2 pairs at 3.81 Å, 2/3 at 6.27 Å, 2/3 at 6.60 Å and none at 9.51 Å", "energy_meV_per_magnetic_atom": 6.0}]}, "ground_state": {"method": "r²SCAN+U", "program": "dft", "energy_above_hull_meV_per_atom": 75}, "notes_on_the_results": {"notes": ["By their coarse meshes of k-points, the list's energies can be several meV off.", "The magnetic order is undecided, since the lowest states are too close to rank with confidence. One of them has opposed spins and no net moment, and the values are for another.", "This is the lowest state found from nine collinear starts. The list's distances and energies, per magnetic atom, are from rougher runs with fewer k-points, on the structure relaxed from parallel spins. With the full k-points, and relaxed only where that promised a gain, the best other state lies within 0.1 meV per magnetic atom of it. The list leaves out further states, from +6.4 up. The atoms that count as magnetic here are half of the Ce.", "The electrons with a U may settle in several states, and this is the lowest that a search found in this cell. The orbitals with a U have less symmetry than the starting structure, and the atoms were free to follow. The moment on Ce is the spin alone, without the orbital moment, which opposes the spin and is usually larger.", "The ground state's Fermi level lies about 0.2 eV above a gap of about 1.7 eV, with 1 electron between them for every 15 atoms. It is a half-metal, with its gap in the minority spin.", "The crystal comes out as a metal with its U, which suits insulators: a U favours moments, and an order of charges or orbitals that would open a gap can be missed."]}}